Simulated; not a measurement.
{"formula": "CsW3Br3Cl4", "space_group": "P-31c", "property": "band gap under pressure", "method": {"name": "r²SCAN+U+rVV10 (U = 3 eV on W), from cells of slightly less and more volume with the shape and atoms relaxed, at 0 K", "program": "dft", "known_error": "In our tests of r²SCAN on nine mostly stiff crystals without moments, the gap's dE/d ln V was on average 1.0 eV from the measured one and its dE/dP 7 meV per GPa, though a soft crystal's error per GPa can be many times that."}, "notes": ["The slopes leave out spin–orbit coupling, which can change them.", "The remaining notes are on the crystal's structure and ground state.", "A U works against bonds between atoms of Mo or W, and favours moments in their place. There are such bonds in this crystal, whose energy above the hull may therefore be much too high, unless the competing phases have them too.", "In our tests on five chlorides and bromides, the gap in r²SCAN with a U was up to 1.5 eV too narrow.", "With spin–orbit coupling a gap in r²SCAN+U+rVV10 is usually too narrow, so it needn't be nearer the real one than the gap without."], "caution": "Some of these results are doubtful; see the notes after them.", "structure": {"cell": {"a": 10.037, "c": 14.723}, "sites": [["Cs", "2b", 0, 0, 0], ["Cs", "2c", "1/3", "2/3", 0.25], ["W", "12i", 0.1824, 0.517, 0.6778], ["Br", "12i", 0.0426, 0.3522, 0.0836], ["Cl", "4f", "1/3", "2/3", 0.5421], ["Cl", "12i", 0.0454, 0.3734, 0.8212]], "relaxed_in": "r²SCAN+U+rVV10 (U = 3 eV on W)", "starting_structure": "a measured one from the Crystallography Open Database"}, "values": {"gap_slope_with_pressure_meV_per_GPa": -49.5, "gap_slope_with_log_volume_eV": 0.74, "least_direct_gap_slope_with_log_volume_eV": 0.61, "hydrostatic_bulk_modulus_GPa": 14.9}, "ground_state": {"method": "r²SCAN+U+rVV10", "program": "dft", "energy_above_hull_meV_per_atom": 239, "band_gap_eV": 3.67, "band_gap_with_spin_orbit_eV": 3.37, "magnetic_order": "none"}, "notes_on_the_results": {"notes": ["With 2% less and more volume (steps of 0.02 in ln V), and the shape and atoms relaxed, the pressure changes by +0.33 and −0.27 GPa, which is a bulk modulus of 14.9 GPa. Each 1% of volume changes a by 0.28% and c by 0.44%.", "The r²SCAN+U+rVV10 gap changes by −15 meV when squeezed and by +15 meV when stretched, so dE/d ln V is 0.74 eV and dE/dP is −49.5 meV per GPa.", "The least direct gap changes by −12 meV when squeezed and by +12 meV when stretched, so its dE/d ln V is 0.61 eV and its dE/dP is −41.1 meV per GPa.", "A slope of under 1 eV in the volume is within the method's error, so even its sign is unsure.", "The remaining notes are on the crystal's structure and ground state.", "The crystal's relaxation began in space group P31c with 44 atoms in the primitive cell, and ended within 0.03 Å of the higher symmetry of space group P-31c.", "The lowest calculated mixture of competing phases rests on the fitted energy of W, with which that metal's compounds are usually off by 0.1 eV for each of its atoms, and seldom by over 0.3. Alloys and other metal-rich compounds of W are left out in r²SCAN+U+rVV10, and one of them might lower the mixture.", "The ground state's band edges weren't searched for again with spin–orbit coupling, so its gap with that may be too wide."]}, "run_times": {"this_property": ["r²SCAN+U+rVV10 relaxation in a fixed cell, 5 runs (44 atoms, 48 k-points): from 30 s (1 step) to 1.8 min (6 steps) on 16 vCPUs (AMD EPYC), summing to 5.6 min.", "r²SCAN+U+rVV10 single point with band energies, 3 runs (44 atoms, 48 k-points, bands at 14 k-points): 39 to 47 s each on 16 vCPUs (AMD EPYC), summing to 2.2 min.", "Together these used 2.1 vCPU-hours."]}}